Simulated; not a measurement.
{"formula": "Tb4N2Te3", "space_group": "Pnna", "property": "electric field gradients and quadrupole couplings", "method": {"name": "r²SCAN+rVV10", "program": "our DFT code", "known_error": "In our tests on 74 crystals, 83 quadrupole couplings of various elements lay typically 10% from the measured ones, and within 25% four times in five, though small ones can be far off."}, "notes": ["The gradients are for atoms at rest. Vzz is the tensor's principal value of largest size. A coupling is the size of eQVzz/h, for the isotope's tabulated quadrupole moment Q (Stone, IAEA, INDC(NDS)-0833, 2021). A site's number counts its element's sites in the structure's order.", "Spin–orbit coupling is left out, which can move the gradients at and beside Te. In our tests it moved some heavy elements' by next to nothing, and Bi's in Bi₂Se₃ by over half.", "Any hyperfine field from the 4f moments of Tb is left out.", "The remaining notes are on the crystal's structure and ground state.", "Tb is calculated as trivalent, with its 4f electrons held in the core, so their moment and levels are left out. Its PAW file is pslibrary's, regenerated with an added f projector that was set by agreement with VASP.", "The gap in r²SCAN+rVV10 is typically 20 to 30% too narrow, by our tests.", "With spin–orbit coupling a gap in r²SCAN+rVV10 is usually too narrow, so it needn't be nearer the real one than the gap without.", "The ground state's values with spin–orbit coupling are our DFT code's without it, plus the changes that VASP finds in r²SCAN, since our DFT code can't add it with our PAW files that hold 4f electrons in the core."], "caution": "The crystal's structure or ground state is in some doubt; see the notes after the results.", "values": {"sites": {"Tb1": {"Vzz_1e21_V_per_m2": null}, "Tb2": {"Vzz_1e21_V_per_m2": null}, "N1": {"Vzz_1e21_V_per_m2": -1.46, "asymmetry": 0.06, "Vzz_axis": "at 44° to its shortest bond (to Tb)", "isotope": "14N", "quadrupole_coupling_size_MHz": 0.72, "highest_NQR_line_MHz": 0.551}, "N2": {"Vzz_1e21_V_per_m2": -1.62, "asymmetry": 0.09, "Vzz_axis": "at 27° to its shortest bond (to Tb)", "isotope": "14N", "quadrupole_coupling_size_MHz": 0.801, "highest_NQR_line_MHz": 0.618}, "Te1": {"Vzz_1e21_V_per_m2": 7.33, "asymmetry": 0.5}, "Te2": {"Vzz_1e21_V_per_m2": 7.64, "asymmetry": 0.76}}}, "structure": {"cell": {"a": 7.281, "b": 11.633, "c": 10.983}, "sites": [["Tb", "8e", 0.0236, 0.0908, 0.1771], ["Tb", "8e", 0.1646, 0.6536, 0.1165], ["N", "4c", 0.25, 0, 0.275], ["N", "4d", 0.156, 0.25, 0.25], ["Te", "4c", 0.25, 0, 0.6098], ["Te", "8e", 0.1307, 0.1621, 0.918]], "relaxed_in": "r²SCAN+rVV10", "starting_structure": "a calculated one from the Materials Project"}, "ground_state": {"method": "r²SCAN+rVV10", "program": "our DFT code", "energy_above_hull_meV_per_atom": 0, "magnetic_order_without_4f_moments": "none"}, "notes_on_the_results": {"notes": ["In 10²¹ V/m², Vzz comes out as +21.3 (asymmetry 0.64) at Tb1 and +26.2 (asymmetry 0.51) at Tb2. That isn't given as a value, since the 4f electrons are frozen as a round shell, which leaves out their own gradient.", "By Löwdin's projections, N1's p orbital along the axis of Vzz holds 1.41 electrons, and the two across it 1.40 each on average; N2's p orbital along the axis of Vzz holds 1.41 electrons, and the two across it 1.39 each on average. These counts move charge from anions to cations, so they compare only between sites with like neighbours, and to about 0.03 electron. In our tests an imbalance of under 0.2 electron followed the gradient poorly.", "The remaining notes are on the crystal's structure and ground state.", "The ground state's band edges weren't searched for again with spin–orbit coupling, so its gap with that may be too wide."]}, "run_times": {"this_property": ["Our DFT code, r²SCAN+rVV10 single point with electric field gradients (36 atoms, 54 k-points): 41 s on 16 vCPUs (AMD EPYC).", "Our DFT code, r²SCAN+rVV10 single point (36 atoms, 54 k-points): 49 s on 16 vCPUs (AMD EPYC).", "Together these used 24 vCPU-minutes."]}}